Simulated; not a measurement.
{"formula": "PbZrF6", "space_group": "Cmme", "property": "Seebeck coefficient against doping and temperature", "of": {"carriers": "electrons"}, "method": {"name": "Boltzmann equation at a constant relaxation time, on HSE06's bands with spin–orbit coupling, as our own script fitted them to its levels and r²SCAN's", "program": "The DFT code and BoltzTraP2 26.3.1", "known_error": "In our only tests with gaps over 1 eV in r²SCAN, on three oxides and TiCoSb, whose gaps reach 2.2 eV, it fell short of all 14 measured coefficients, typically by a third."}, "notes": ["BoltzTraP2 interpolated the bands from 196 k-points that symmetry leaves distinct, and misses further points near the edges by about 1 meV.", "Each mass is that of one parabolic band with as many electrons and the same conductivity or Seebeck coefficient.", "While one sign of carrier conducts, the coefficient depends on how the relaxation time changes with energy, and not on its length. The second set of values has scattering in proportion to the density of states, which in doped crystals missed measurements by more, nearly always falling short, and sometimes had the wrong sign.", "Doping only moves the Fermi level in the static crystal's bands, which is crude at 10²¹ per cm³. Phonon drag and polarons are left out, and whether the crystal can be so doped or so heated isn't calculated.", "The remaining notes are on the crystal's structure and ground state.", "The gap of a halide in r²SCAN is typically 25 to 35% too narrow, by our tests.", "With spin–orbit coupling a gap in r²SCAN is usually too narrow, so it needn't be nearer the real one than the gap without."], "caution": "Some of these results are doubtful; see the notes after them.", "structure": {"cell": {"a": 7.542, "b": 11.221, "c": 5.334}, "sites": [["Pb", "4g", 0, 0.25, 0.4686], ["Zr", "4a", 0.25, 0, 0], ["F", "8m", 0, 0.0701, 0.1616], ["F", "16o", 0.1871, 0.1281, 0.7441]], "relaxed_in": "r²SCAN", "starting_structure": "a calculated one from the Materials Project"}, "values": {"net_doping_per_cm3": [1e+18, 1e+19, 1e+20, 1e+21], "seebeck_coefficient_microvolt_per_K": {"300 K": [-703, -505, -312, -130], "600 K": [-768, -570, -371, -172], "900 K": [-790, -592, -393, -191]}, "seebeck_coefficient_with_scattering_by_density_of_states_microvolt_per_K": {"300 K": [-616, -419, -237, -133], "600 K": [-763, -565, -371, -194], "900 K": [-807, -609, -411, -215]}, "seebeck_coefficient_by_axis_microvolt_per_K": {"a": {"300 K": [-715, -518, -323, -137], "600 K": [-775, -576, -378, -177], "900 K": [-794, -596, -397, -194]}, "b": {"300 K": [-634, -436, -241, -55], "600 K": [-693, -495, -296, -95], "900 K": [-725, -527, -328, -129]}, "c": {"300 K": [-636, -438, -244, -60], "600 K": [-697, -498, -300, -100], "900 K": [-730, -531, -333, -135]}}, "conductivity_over_relaxation_time_1e18_per_ohm_m_s": {"300 K": [0.012, 0.12, 1.2, 11], "600 K": [0.011, 0.11, 1.1, 10], "900 K": [0.01, 0.1, 1.0, 9.9]}, "conductivity_over_relaxation_time_by_axis_1e18_per_ohm_m_s": {"a": {"300 K": [0.03, 0.3, 3.0, 30], "600 K": [0.03, 0.3, 3.0, 29], "900 K": [0.029, 0.29, 2.9, 28]}, "b": {"300 K": [0.0026, 0.026, 0.24, 1.4], "600 K": [0.0013, 0.013, 0.13, 0.89], "900 K": [0.00089, 0.0089, 0.087, 0.67]}, "c": {"300 K": [0.0027, 0.027, 0.25, 1.5], "600 K": [0.0014, 0.014, 0.13, 0.96], "900 K": [0.00096, 0.0096, 0.094, 0.74]}}, "fermi_level_above_the_conduction_band_bottom_eV": {"300 K": [-0.14, -0.08, -0.02, 0.07], "600 K": [-0.34, -0.22, -0.1, 0.04], "900 K": [-0.55, -0.37, -0.19, 0.01]}, "conductivity_mass_in_electron_masses": {"300 K": [2.4, 2.4, 2.4, 2.6], "600 K": [2.6, 2.6, 2.6, 2.7], "900 K": [2.8, 2.8, 2.8, 2.9]}, "seebeck_mass_in_electron_masses": {"300 K": [5.1, 5.1, 5.2, 5.0], "600 K": [4.2, 4.2, 4.2, 3.8], "900 K": [3.3, 3.3, 3.3, 3.0]}, "highest_power_factor_over_relaxation_time_1e10_W_per_m_K2_s": {"300 K": 20, "600 K": 31, "900 K": 36}, "doping_at_that_power_factor_per_cm3": {"300 K": 7e+20, "600 K": 9e+20, "900 K": 1e+21}, "seebeck_coefficient_at_that_power_factor_microvolt_per_K": {"300 K": -160, "600 K": -182, "900 K": -191}, "gap_of_these_bands_eV": 6.0}, "ground_state": {"method": "r²SCAN", "program": "dft", "energy_above_hull_meV_per_atom": 0, "magnetic_order": "none"}, "notes_on_the_results": {"notes": ["The bands are r²SCAN's, corrected by a fit to HSE06's own levels at 38 k-points. Near the edges the fit misses a point that is left out of it by about 2 meV, on average.", "The bands have a gap of 6.00 eV, against a gap of 5.03 eV in r²SCAN with spin–orbit coupling.", "Within 0.3 eV of their bottom, the conduction bands have minima at the zone-boundary point k = (0, 1, 0.5) (one valley) and at Γ (one valley, 0.04 eV higher). Here k is in the reciprocal axes of the conventional cell. Valleys with a barrier of under 15 meV between them count as one.", "The values without an axis are for grains of all orientations side by side. It can conduct under 5% as well along b and along c as it does at best, so the coefficient there is of little use.", "The highest power factor is sought among the dopings of 10¹⁷ to 10²¹ per cm³ that give the coefficient the carriers' own sign, and leave the Fermi level within 0.5 eV of the gap. At 900 K it is still rising at one of those limits."]}, "run_times": {"this_property": ["r²SCAN+SOC single point with band energies, 7 runs (16 atoms, 54 k-points): from 7 s (bands at 4 k-points) to 25 s (bands at 92 k-points) on 16 vCPUs, summing to 1.8 min.", "Gaussian-process model of a hybrid's correction to the bands, 3 runs: 1 to 2 s each on 4 vCPUs (AMD EPYC), summing to 5 s.", "HSE06+SOC single point with band energies, 3 runs (16 atoms, 3×3×3 k-mesh, light settings): from 67 s (bands at 9 k-points) to 2.8 min (bands at 12 k-points) on 16 vCPUs, summing to 5.2 min.", "BoltzTraP2, band interpolation and Boltzmann transport (16 atoms, 4 bands, 196 irreducible k-points): 5 s on 4 vCPUs (AMD EPYC).", "BoltzTraP2, band interpolation and search for valleys (16 atoms, 4 bands, 196 irreducible k-points): 2 s on 4 vCPUs (AMD EPYC).", "Together these used 1.9 vCPU-hours."]}}